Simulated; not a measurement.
{"formula": "Ag2Ga2TeSe3", "space_group": "C2", "property": "point defect", "of": {"defect": "Se on Te's site"}, "method": {"name": "HSE06 supercell at one k-point, with the atoms held where r²SCAN+rVV10 left them after a search in PBEsol, and corrected for its size", "program": "VASP 6.6.1, with our DFT code for the band gap and the permittivities, and pydefect 0.10.1 for the correction", "known_error": "This sort of defect wasn't checked systematically, but donors' levels deeper than 0.1 eV were 0.3 eV from measured ones on average, and anion vacancies' 0.5 eV."}, "notes": ["Charges from +2 to −2 were calculated, in a supercell of 48 atoms whose images lie 11.1 Å apart. There, at one mean-value k-point, away from Γ, VASP relaxed twelve defect structures with PBEsol, and then, with r²SCAN+rVV10, the best at each charge that the defect held. A relaxation stops, often at its first step in the second functional, once it is predicted to gain under 4 meV more in the first or 8 meV in the second, and that gain is counted. One that runs out of steps may have up to 50 meV left. The size correction (after Kumagai and Oba) uses a static permittivity of 10.8 to 11.1 by axis.", "An electron that might trap itself beside it wasn't sought. Only the nearest neighbours are listed, so longer bonds may be left out.", "The remaining notes are on the crystal's structure and ground state.", "r²SCAN+rVV10 puts Cu's and Ag's filled d levels too high, so such a compound's gap is typically 0.6 to 1.1 eV too narrow, and can close."], "structure": {"cell": {"a": 12.629, "b": 6.01, "c": 6.144, "beta": 117.71}, "sites": [["Ag", "4c", 0.1343, 0, 0.8754], ["Ga", "4c", 0.1276, 0.4748, 0.3867], ["Te", "2a", 0, 0.7146, 0], ["Se", "2b", 0, 0.2561, 0.5], ["Se", "4c", 0.251, 0.2306, 0.286]], "relaxed_in": "r²SCAN+rVV10", "starting_structure": "a calculated one from the Materials Project"}, "values": {"host_band_gap_eV": 1.37, "stable_charges": [0], "transition_levels": []}, "ground_state": {"method": "r²SCAN+rVV10", "program": "our DFT code", "energy_above_hull_meV_per_atom": 12, "magnetic_order": "none"}, "notes_on_the_results": {"notes": ["VASP then ran HSE06 on one of the defect's structures and on the perfect cell, with the atoms held. Those are the states that were stable in r²SCAN or might become so, and the hybrid hasn't tested any other charge. The valence-band top is the perfect cell's highest level, moved by r²SCAN's step from its k-point to the true top, and the gap of 1.4 eV is HSE06's by our DFT code. These values leave out spin–orbit coupling, which narrows the ground state's gap by 0.07 eV.", "The defect is neutral at every Fermi level, with no level found in the gap. No positive state was found to be stable in the gap. No negative state was found to be stable in the gap.", "Counting from the valence-band top, the study from r²SCAN+rVV10's energies, in the same gap, has no level in the gap.", "At a charge of 0, it has 2 Ga at 2.44 Å and 2 Ag at 2.65 Å, where Te had 2 Ga at 2.60 Å and 2 Ag at 2.76 Å."]}, "run_times": {"this_property": ["Our DFT code, r²SCAN single point, 2 runs (8 atoms): 11 s (48 k-points) and 19 s (200 k-points) on 4 vCPUs.", "Our DFT code, r²SCAN single point with band energies, 3 runs (8 atoms): from 8 s (120 k-points, bands at 5 k-points) to 81 s (120 k-points, bands at 194 k-points) on 4 vCPUs, summing to 1.7 min.", "Our DFT code, HSE06 single point with band energies (8 atoms, 75 k-points, bands at 2 k-points): 1.7 min on 16 vCPUs (AMD EPYC).", "Our DFT code, r²SCAN DFPT Γ-point phonons, permittivity and Born charges with their ground state (8 atoms, 120 k-points, 7×7×7 k-mesh for the density and further k-points of its own for the field's response): 2.9 min on 16 vCPUs (AMD EPYC).", "pydefect, finite-size charge corrections, 11 runs: 2 s each on 4 vCPUs (Intel Xeon), summing to 22 s.", "Its runs, timed or not, include those on the perfect crystal, and the semilocal search for the defect's structures."]}}